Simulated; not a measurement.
{"formula": "Rb2NaPuCl6", "space_group": "P2_1/c", "property": "refractive index and optical absorption", "method": {"name": "r²SCAN+rVV10 by independent particles, moved to HSE06's gap, without excitons, local fields, phonons or spin–orbit coupling", "program": "dft", "known_error": "We have no test on magnets, and in our tests on 54 other crystals with direct gaps over 1.2 eV, it missed the refractive index measured below the gap by 3% on average."}, "notes": ["Spin–orbit coupling, which is left out, splits a partly filled f shell, and may change the gap and this spectrum markedly.", "The onsets share the error of HSE06's gap. We have no test on such magnets, and in our tests on four magnetic dioxides of actinides HSE06 missed the measured gap by 0.3 eV on average.", "Coordinates of k are in the reciprocal axes of the conventional cell.", "The remaining notes are on the crystal's structure and ground state.", "A partly filled 5f shell has several states in r²SCAN, and a calculation can end in one that is up to 0.1 eV per atom above the lowest, with another gap and another ranking of the magnetic orders.", "r²SCAN puts the filled 5f levels of plutonium too high and the empty ones too low, so the real gap may be much wider than r²SCAN's, as it was by 1.5 to 2 eV in our tests of three dioxides.", "With spin–orbit coupling a gap in r²SCAN+rVV10 is usually too narrow, so it needn't be nearer the real one than the gap without.", "r²SCAN+rVV10 can choose the wrong magnetic order, or give one to a crystal that really has none."], "caution": "Some of these results are doubtful; see the notes after them.", "values": {"refractive_index_at_long_wavelengths": 1.61, "electronic_permittivity": 2.58, "refractive_index_at_589_nm": 1.62, "birefringence_at_long_wavelengths": 0.007, "birefringence_at_589_nm": 0.008, "abbe_number": 56, "onset_of_direct_absorption_at_1_per_μm_eV": 6.05, "onset_above_band_gap_eV": 2.33, "onset_of_direct_absorption_at_10_per_μm_eV": 6.29, "direct_absorption_at_589_nm_per_μm": 0, "efficiency_of_an_ideal_solar_cell_0.5_μm_thick_by_direct_absorption_percent": 0.0}, "structure": {"cell": {"a": 7.314, "b": 7.662, "c": 12.868, "beta": 124.17}, "sites": [["Rb", "4e", 0.2307, 0.063, 0.7499], ["Na", "2a", 0, 0, 0], ["Pu", "2d", 0.5, 0, 0.5], ["Cl", "4e", 0.1587, 0.1974, 0.4594], ["Cl", "4e", 0.2673, 0.7043, 0.4616], ["Cl", "4e", 0.3254, 0.0145, 0.2495]], "relaxed_in": "r²SCAN+rVV10", "starting_structure": "a calculated one from the Alexandria database"}, "ground_state": {"method": "r²SCAN+rVV10", "program": "dft", "energy_above_hull_meV_per_atom": 26, "magnetic_order": "ferromagnetic", "kind_of_order_is_decided_in_this_method": false}, "notes_on_the_results": {"notes": ["Every transition is moved up by 2.59 eV, which makes the least direct gap 3.74 eV, as in HSE06. The band gap in HSE06 is 3.71 eV, and without phonons nothing is absorbed between the two.", "The transition across r²SCAN+rVV10's least direct gap, at the zone-boundary point k = (0, 0.5, 0.5), is forbidden or nearly so: its Kane energy 2|p|²/m is under 0.01 eV. No transition at that point up to 3.0 eV higher has a mean Kane energy of 1 eV.", "Direct absorption that is under 1 per μm, but can still matter in a thick piece, begins at the least direct gap of 3.74 eV.", "Some polarisation reaches 1 per μm at 4.03 eV, but from 4.39 to 6.03 eV none does, and only at 6.06 eV do they all. The first polarisation lies along b and the last at 5° from a, 90° apart. In between, the strongest absorption falls back to 0.00 per μm, at 4.84 eV.", "Up to 11 eV, the mean ε₂, smoothed by 0.1 eV, has peaks of 1.2 at 6.5 eV, 0.67 at 8.2 eV, 2.8 at 9.3 eV and 3.1 at 10.0 eV.", "The shift exceeds the gap that it corrects, so the strength of the absorption near the edge is uncertain. Where that absorption is strong, the index is uncertain too, even at long wavelengths. In a magnet one shift for all transitions is crude, and those within an ion's own shell, which colour many such crystals, are missing. With Pu, spin–orbit coupling could lower the edge by anything from almost nothing to about 1.2 eV, and no value from this spectrum is corrected for that. If p, d or f levels of Pu form a band edge, spin–orbit coupling mixes them, which can brighten a weak or forbidden transition, though not one that parity forbids, and can shrink the spread between polarisations. r²SCAN+rVV10 misplaces the f levels of Pu, so the transitions from or to them are unreliable.", "A weaker band lies below the main absorption, and the onset at 1 per μm may be either's.", "The remaining notes are on the crystal's structure and ground state.", "The ground state's moments on plutonium are the spins alone, without the orbital moments that spin–orbit coupling brings. The real moments on plutonium, and their order, may be quite different, or they may vanish.", "The magnetic order is undecided, since the lowest states are too close to rank with confidence."]}, "run_times": {"this_property": ["HSE06 single point with band energies, 2 runs (20 atoms, 12 k-points, bands at 7 k-points, spin-polarised): 12 to 24 min each on 16 vCPUs (Intel Xeon).", "PBEsol+U single point, 2 runs (20 atoms, 4 k-points, spin-polarised): 26 s to 1.8 min each on 4 vCPUs (Intel Xeon).", "PBEsol+U search for the lowest filling of the orbitals (20 atoms, 4 k-points, spin-polarised, light settings): 3.5 min on 4 vCPUs (Intel Xeon).", "r²SCAN+rVV10 single point with independent-particle optics, 2 runs (20 atoms, 72 k-points, spin-polarised): 5.5 min (1 k-point for the optics, 56 empty bands) and 1.7 h (129 empty bands, k·p interpolation between the k-points) on 16 vCPUs (Intel Xeon).", "Together these used 38 vCPU-hours."]}}